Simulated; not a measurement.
{"formula": "Ba3ZnPtO6", "space_group": "R-3c", "property": "point defect", "of": {"defect": "Zn on Pt's site"}, "method": {"name": "HSE06 supercell at one k-point, with the atoms held where r²SCAN left them after a search in PBEsol, and corrected for its size", "program": "VASP 6.6.1, with our DFT code for the band gap and the permittivities, and pydefect 0.10.1 for the correction", "known_error": "This sort of defect wasn't checked systematically, but donors' levels deeper than 0.1 eV were 0.3 eV from measured ones on average, and anion vacancies' 0.5 eV; it binds localised holes less deeply than our study in r²SCAN, by up to 2 eV in the widest gaps."}, "notes": ["Charges from 0 to −2 were calculated, in a supercell of 66 atoms whose images lie 10.1 Å apart. There, at one mean-value k-point, away from Γ, VASP relaxed nine defect structures with PBEsol, and then, with r²SCAN, the best at each charge that the defect held. A relaxation stops, often at its first step in the second functional, once it is predicted to gain under 4 meV more in the first or 8 meV in the second, and that gain is counted. One that runs out of steps may have up to 50 meV left. The size correction (after Kumagai and Oba) uses a static permittivity of 15.1 to 15.2 by axis.", "This Zn has no valence electron left to give once the defect's charge is −2, so at 0 the further holes are on the host's atoms. Only the nearest neighbours are listed, so longer bonds may be left out.", "The remaining notes are on the crystal's structure and ground state.", "In our tests on compounds of Rh, Ir, Pd, Pt or Au with oxygen or a halogen, the gap in r²SCAN was typically 30 to 50% narrower than HSE06's, which may itself be too wide.", "With spin–orbit coupling a gap in r²SCAN is usually too narrow, so it needn't be nearer the real one than the gap without."], "caution": "Some of these results are doubtful; see the notes after them.", "values": {"host_band_gap_eV": 4.31, "stable_charges": [0, -1, -2], "further_charges_may_be_stable": true, "transition_levels": [{"charges": "0/-1", "above_valence_band_eV": 0.7, "below_conduction_band_eV": 3.62}, {"charges": "-1/-2", "above_valence_band_eV": 0.79, "below_conduction_band_eV": 3.52}]}, "structure": {"cell": {"a": 10.118, "c": 11.49}, "sites": [["Ba", "18e", 0.3621, 0, 0.25], ["Zn", "6a", 0, 0, 0.25], ["Pt", "6b", 0, 0, 0], ["O", "36f", 0.0161, 0.1619, 0.3856]], "relaxed_in": "r²SCAN", "starting_structure": "a guess, made by putting other elements into another crystal's structure, and relaxing or resizing it with learned potentials"}, "ground_state": {"method": "r²SCAN", "program": "our DFT code", "energy_above_hull_meV_per_atom": 0, "magnetic_order": "none"}, "notes_on_the_results": {"notes": ["VASP then ran HSE06 on three of the defect's structures and on the perfect cell, with the atoms held. Those are the states that were stable in r²SCAN or might become so, and the hybrid hasn't tested any other charge. The valence-band top is the perfect cell's highest level, moved by r²SCAN's step from its k-point to the true top, and the gap of 4.3 eV is HSE06's by our DFT code. These values leave out spin–orbit coupling, which narrows the ground state's gap by 0.10 eV.", "As the Fermi level rises through the gap, the defect's charge goes from 0 to −1, then −2. (0/−1) lies 0.70 eV above the valence-band top and 3.62 eV below the conduction-band bottom. (−1/−2) lies 0.79 eV above the valence-band top and 3.52 eV below the conduction-band bottom. No positive state was found to be stable in the gap.", "Counting from the valence-band top, the study from r²SCAN's energies, in the same gap, has (0/−1) unsettled at 0.20 eV; (−1/−2) at 1.13 eV. That study's energy at a charge of −1 isn't plain r²SCAN's, whose self-interaction tends to spread a carrier. The trapped hole's energy is taken from its orbital, as calculated in the same structure without that carrier.", "At a charge of −2, it has 6 O at 2.15 Å, where Pt had 6 O at 2.04 Å. At a charge of −1, with one unpaired electron and 92% of the atoms' spin on four O and one Zn, it has 6 O at 2.02 to 2.19 Å, where Pt had 6 O at 2.04 Å. At a charge of 0, it has 6 O at 2.00 to 2.27 Å, where Pt had 6 O at 2.04 Å, and 2 O atoms have moved 0.7 to 0.8 Å off their sites, and two O have formed a bond of 1.56 Å.", "At a charge of 0, HSE06 leaves a force of 0.8 eV/Å, net of any in the perfect cell, on an atom, so that state might gain up to some tenths of an eV by relaxing. With self-interaction taken out, the study in r²SCAN traps a hole 1.13 eV from the valence-band top, at a charge of −1. Methods can differ by half an eV or more on such a carrier, even on one structure.", "No run was made at a positive charge, since the search stops where PBEsol shows no level of the defect's own for more holes, so such a state isn't ruled out.", "The charge −1 is stable by only 0.05 eV, which is within this method's error, so it may not be stable at all. In such a compound of Pt, HSE06's gap may be too wide as well as too narrow, and the levels' depths err with it."]}, "run_times": {"this_property": ["Our DFT code, r²SCAN single point (22 atoms, 32 k-points): 15 s on 4 vCPUs (Intel Xeon).", "Our DFT code, HSE06 single point with band energies (22 atoms, 3×3×3 k-mesh, bands at 1 k-point): 57 s on 16 vCPUs (Intel Xeon).", "Our DFT code, r²SCAN single point with band energies (22 atoms, 54 k-points, bands at 4 k-points): 23 s on 4 vCPUs (Intel Xeon).", "Our DFT code, r²SCAN DFPT Γ-point phonons, permittivity and Born charges with their ground state (22 atoms, 32 k-points, further k-points of its own for the field's response): 36 s on 16 vCPUs (AMD EPYC).", "pydefect, finite-size charge corrections, 13 runs: 2 to 5 s each on 4 vCPUs, summing to 36 s.", "Its runs, timed or not, include those on the perfect crystal, and the semilocal search for the defect's structures."]}}